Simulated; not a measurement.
{"formula": "La8GeP5", "space_group": "I-4", "property": "relaxed structure and formation energy", "method": {"name": "r²SCAN+rVV10", "program": "dft", "known_error": "On compounds with a large volume per atom in our tests, it missed measured formation enthalpies by 0.06 eV per atom and volumes by 1.7% on average. Its competing phases and elements may have used any of our builds. Put on one zero, their energies agreed within 0.13 meV per atom in nine of ten, but about one magnetic run in fifty ended in another state."}, "notes": ["A learned potential took the relaxation's first steps, and DFT finished it. No distortion of lower symmetry was looked for, except any that an order of spins or orbitals brings, so the crystal may be unstable against one.", "The hull is built from a list of measured and predicted phases of these elements, in the same method. Most of those were relaxed by a learned potential and then loosely by DFT, which in a few left the potential's cell as it was.", "The states at the Fermi level are averaged over about 0.1 eV.", "A label such as La1 counts that element's sites, in the structure's order.", "The formation energy is relative to double hcp La, diamond Ge and black P (measured enthalpies usually start from red P or else from white P, which lies higher).", "Our list of phases has no other structure of this formula, so none was compared."], "caution": "Some of these results are doubtful; see the notes after them.", "values": {"formation_energy_eV_per_atom": -1.451, "energy_above_hull_meV_per_atom": 22, "cohesive_energy_eV_per_atom": 5.42, "band_gap_eV": 0.0, "states_at_fermi_level_per_eV_per_atom": 0.95, "unenhanced_sommerfeld_coefficient_mJ_per_K2_per_mol_of_atoms": 2.24, "density_g_per_cm3": 6.01, "volume_Å3_per_atom": 26.42, "magnetic_order": "ferromagnetic", "kind_of_order_is_decided_in_this_method": false, "net_moment_μB_per_formula_unit": 0.57, "dimensions_of_bonding": 3, "is_polar": false, "nearest_neighbours_Å": {"La–P": 2.95, "La–Ge": 3.05}, "neighbours": {"La1": "5 P at 2.95 to 3.34 Å, 1 Ge at 3.05 Å and 5 La at 3.35 to 3.92 Å", "La2": "5 P at 2.95 to 3.31 Å, 1 Ge at 3.31 Å and 5 La at 3.56 to 3.92 Å", "Ge": "8 La (4 at 3.05 and 4 at 3.31 Å)", "P1": "8 La (4 at 2.96 and 4 at 3.27 Å)", "P2": "8 La at 2.95 to 3.34 Å"}, "lowest_mixture_of_other_formulas": [{"formula": "La7GeP5", "space_group": "Cmcm", "share_of_atoms": 0.929, "formation_energy_eV_per_atom": -1.586, "structure_is_from": "Alexandria"}, {"formula": "La", "share_of_atoms": 0.071}], "energy_above_that_mixture_meV_per_atom": 22}, "structure": {"cell": {"a": 9.056, "c": 9.02}, "sites": [["La", "8g", 0.0611, 0.3252, 0.9387], ["La", "8g", 0.0684, 0.1852, 0.3087], ["Ge", "2a", 0, 0, 0], ["P", "2c", 0, 0.5, 0.25], ["P", "8g", 0.128, 0.2452, 0.6255]], "relaxed_in": "r²SCAN+rVV10", "before_relaxation": {"source": "a calculated one from the Alexandria database", "space_group": "I-4", "cell": {"a": 9.071, "c": 9.043}, "sites": [["La", "8g", 0.0617, 0.3249, 0.9388], ["La", "8g", 0.0681, 0.1855, 0.3099], ["Ge", "2a", 0, 0, 0], ["P", "2c", 0, 0.5, 0.25], ["P", "8g", 0.1271, 0.2459, 0.6262]]}}, "notes_on_the_results": {"notes": ["Its moments are too faint for the states to be ranked, so the kind of order isn't decided.", "Through its 5 P, La1 shares faces with 3 La, edges with 5 La, and corners with 16 La (La–P–La 88 to 162°). Through its 5 P, La2 shares faces with 2 La, edges with 8 La, and corners with 13 La (La–P–La 95 to 162°). That count leaves out Ge.", "The relaxed crystal is itself among the listed phases, one from Alexandria.", "DFT often gives a metal weak moments that the real one lacks, so this one's may not be real."]}, "run_times": {"relaxation_and_ground_state": ["The learned potential PET-MAD, first guess at the structure, which DFT may not use (14 atoms): 14 s on 4 vCPUs (AMD EPYC).", "r²SCAN+rVV10 single point, 2 runs (14 atoms): 21 s (96 k-points, light settings) and 38 s (3×3×3 k-mesh, spin-polarised) on 4 vCPUs (AMD EPYC).", "r²SCAN+rVV10 single point, 8 runs (14 atoms, spin-polarised): from 17 s to 2.0 min (both of those: 96 k-points, light settings) on 16 vCPUs (AMD EPYC), summing to 5.5 min.", "r²SCAN+rVV10 relaxation (14 atoms, 96 k-points, spin-polarised, 5 steps): 45 s on 16 vCPUs (AMD EPYC).", "r²SCAN+rVV10 single point with band energies (14 atoms, 256 k-points, bands at 87 k-points, spin-polarised): 1.8 min on 16 vCPUs (AMD EPYC).", "Together these used 2.2 vCPU-hours."]}}